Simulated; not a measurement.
{"formula": "AcScF6", "space_group": "R-3", "property": "point defect", "of": {"defect": "Ac vacancy"}, "method": {"name": "r²SCAN supercell at one k-point, searched from several starting structures in PBEsol, corrected for its size, and set against HSE06's band edges", "program": "VASP 6.6.1, with our DFT code for the band edges and the permittivity, and pydefect 0.10.1 for the correction", "known_error": "This sort of defect wasn't checked systematically, but donors' levels deeper than 0.1 eV were 0.4 eV from measured ones on average, and anion vacancies' 0.6 eV; formation energies were 0.5 eV off for Schottky and Frenkel pairs, nearly all in halides, and a like calculation of neutral oxygen vacancies was 0.8 eV off."}, "notes": ["Charges from +3 to −3 were calculated, in a supercell of 48 atoms whose images lie 10.6 Å apart. There, at one mean-value k-point, away from Γ, VASP relaxed 24 defect structures with PBEsol, and then, with r²SCAN, the best at each charge that the defect held. A relaxation stops, often at its first step in the second functional, once it is predicted to gain under 4 meV more in the first or 8 meV in the second, and that gain is counted. One that runs out of steps may have up to 50 meV left. The size correction (after Kumagai and Oba) uses a static permittivity of 6.7 to 7.2 by axis.", "The band edges are HSE06's, by our DFT code, 9.0 eV apart. Aligned by the mean electrostatic potential, HSE06's valence-band top lies 1.04 eV below r²SCAN's, and its conduction-band bottom 0.19 eV above r²SCAN's, whose gap is 7.80 eV with the supercell's settings. These values leave out spin–orbit coupling, which narrows the ground state's gap by 0.09 eV. Unless it is said below, a deep level stays put while those edges move, so its depth changes by that edge's shift.", "The remaining notes are on the crystal's structure and ground state.", "The gap of a halide in r²SCAN is typically 25 to 35% too narrow, by our tests."], "structure": {"cell": {"a": 6.074, "c": 15.434}, "sites": [["Sc", "3a", 0, 0, 0], ["Ac", "3b", 0, 0, 0.5], ["F", "18f", 0.0327, 0.4415, 0.7424]], "relaxed_in": "r²SCAN", "starting_structure": "a calculated one from the Alexandria database"}, "values": {"stable_charges": null, "transition_levels": null, "formation_energy_with_fermi_level_at_valence_band_top_eV": null, "formation_energy_with_fermi_level_in_mid_gap_eV": null}, "ground_state": {"method": "r²SCAN", "program": "our DFT code", "energy_above_hull_meV_per_atom": 115, "magnetic_order": "none"}, "notes_on_the_results": {"notes": ["The defect's levels aren't settled, since at a charge of +3, +2 and −2 a run didn't finish or didn't settle, and at a charge of +1, 0 and −1 the whole cell rearranged. Started from the same rearrangement, the perfect supercell gains nothing that matters in PBEsol, so the rearrangement is the defect's own, and reaches too far for this cell.", "The study goes on without counting those runs of the defect, so none of the numbers below is settled. That leaves no calculated state at a charge of +3, +2, 0, −1 and −2, though one there may be stable. It may lie far lower, so any formation energy below may be far too high, and any charge beyond those that were calculated is a guess. As the Fermi level rises through the gap, the defect's charge goes from +1 to −3. (+1/−3) isn't settled: at a charge of 0, a state that holds its hole may be missing. The charge of +1 may not be stable at all, since the state at a charge of −2 may lie lower.", "At a charge of −3, its 6 nearest F (at first 2.42 Å away) move about 0.45 Å outwards. At a charge of +1, its 6 nearest F (at first 2.42 Å away) move about 0.2 Å inwards.", "Formation energy, not settled: 0.83 eV with the Fermi level in mid-gap (7.42 eV at the valence-band top and −12.73 eV at the conduction-band bottom), under the conditions of growth that favour the defect most, with a chemical potential, counted from the element at 0 K, of −15.04 eV for Ac, in equilibrium with F₂ gas at 1000 K and 1 bar and solid AcF₃ (structure by analogy). Under the conditions that favour it least, it costs 13.75 eV more. Where the energy is below zero, the defect would form until it had moved the Fermi level. These energies put the crystal 115 meV per atom above its competing phases of other formulas, so it is taken as level with them, which narrows the chemical potentials' range or fixes them.", "At a charge of +3, +2, +1, 0, −1 and −2 at least one starting structure didn't settle, or rearranged the whole cell, and is left out. At a charge of −1 or above, the vacancy's holes can bond the anions around it in many ways. So further starting structures brought those anions together, or moved one towards the empty site. The most promising new structures, if any, were also relaxed in r²SCAN, and count where it finds them clearly lower. A still lower one isn't ruled out. Not every starting structure settled in the search for a distortion that traps a hole at a charge of −3, so a lower state at a charge of −2 may have been missed.", "These further numbers aren't settled. States at a charge of +1, 0 and −1 aren't counted, since the whole cell rearranged. If they are counted, then by r²SCAN's own states, at +1, 0, −1 and −3, the metastable (0/−1) lies 1.10 eV above the valence-band top, (+1/−1) lies 2.04 eV above the valence-band top, (−1/−3) lies 3.61 eV above the valence-band top and the uncounted state at a charge of 0 misses being stable by 0.94 eV. With a calculated band mass of 7.8 free-electron masses, a hydrogen-like model would bind the hole at a charge of −2 by roughly 20 eV, though it doesn't hold for so tight an orbit."]}, "run_times": {"this_property": ["Our DFT code, r²SCAN single point (8 atoms, 4×4×4 k-mesh): 4 s on 4 vCPUs (AMD EPYC).", "Our DFT code, HSE06 single point with band energies (8 atoms, 3×3×3 k-mesh, bands at 4 k-points): 77 s on 16 vCPUs (Intel Xeon).", "Our DFT code, r²SCAN single point with band energies (8 atoms, 5×5×5 k-mesh, bands at 4 k-points): 10 s on 4 vCPUs (AMD EPYC).", "Our DFT code, r²SCAN DFPT Γ-point phonons, permittivity and Born charges with their ground state (8 atoms, 4×4×4 k-mesh): 92 s on 16 vCPUs (Intel Xeon).", "pydefect, finite-size charge corrections, 18 runs: 1 to 4 s each on 4 vCPUs, summing to 42 s.", "Its runs, timed or not, include those on the perfect crystal, and any on an element, but not those behind its hull of competing phases."]}}